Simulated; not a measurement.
{"formula": "BaAgNiF6", "space_group": "C2", "property": "surface energy and band edges", "of": {"face": "(1 1 0)", "terminations": ["2 F, with Ag at 0.21 Å beneath it as cut", "F, with NiF at 0.13 Å beneath it as cut"]}, "method": {"name": "r²SCAN+U (U = 2.4 eV on Ni) on a slab", "program": "dft"}, "notes": ["The cut breaks 6.5 Ag–F (2.12 to 2.44 Å) and 6.5 Ni–F (2.04 Å) bonds per nm², for the two new faces together.", "The slab's two sides differ, so its energy and stress are their means, and any pair of numbers is in the order of the terminations.", "With a U, the d or f electrons at a face may have several states, and no other was sought.", "The slab is bare and stoichiometric. A learned potential (PET-OMat) chose its cut.", "The remaining notes are on the crystal's structure and ground state.", "r²SCAN+U can choose the wrong magnetic order, or give one to a crystal that really has none."], "caution": "Some of these results are doubtful; see the notes after them.", "values": {"mean_surface_energy_J_per_m2": null, "ionisation_energy_eV": null, "electron_affinity_eV": null}, "structure": {"cell": {"a": 5.734, "b": 9.434, "c": 5.534, "beta": 91.91}, "sites": [["Ag", "2a", 0, 0, 0], ["Ba", "2b", 0, 0.3292, 0.5], ["Ni", "2a", 0, 0.6629, 0], ["F", "4c", 0.1307, 0.8257, 0.2051], ["F", "4c", 0.1453, 0.5272, 0.2281], ["F", "4c", 0.1995, 0.1581, 0.1872]], "relaxed_in": "r²SCAN+U (U = 2.4 eV on Ni)", "starting_structure": "a calculated one from the Alexandria database", "slab": {"atoms": 90, "thickness_A": 24.5, "surface_cell": {"a": 5.53, "b": 11.04, "gamma": 91.0}}}, "ground_state": {"method": "r²SCAN+U", "program": "dft", "energy_above_hull_meV_per_atom": 63, "magnetic_order": "antiferromagnetic", "kind_of_order_is_decided_in_this_method": false}, "notes_on_the_results": {"notes": ["As cut, the slab has an electric field inside, from a polar cut or from charge that passes between its sides, and it wasn't relaxed. Another termination of this face needn't have one. Such a field tilts a slab's levels, and makes its energy depend on its thickness. So its figures are unreliable, and none is given as a value.", "The remaining notes are on the crystal's structure and ground state.", "The magnetic order is undecided, since the lowest states are too close to rank with confidence.", "The crystal has moments on Ag, which has no U, and in our tests on such compounds the gap in r²SCAN+U was typically a third of HSE06's."], "on_the_method": {"known_error": "None applies, since it gives no value."}}, "run_times": {"this_property": ["The learned potential PET-OMat, first guess at the structure, which DFT may not use (18 atoms): 15 s on 4 vCPUs (AMD EPYC).", "The learned potential PET-OMat, screening and relaxations of candidate slabs, 7 runs: from 72 s (at most 96 atoms, 1 face) to 4.8 min (at most 96 atoms, 13 faces) on 16 vCPUs, summing to 16 min.", "r²SCAN+U single point, 27 runs (spin-polarised): from 35 s (18 atoms, 120 k-points) to 24 min (90 atoms, 40 k-points, cell with vacuum) on 16 vCPUs (AMD EPYC), summing to 2.5 h.", "r²SCAN+U relaxation in a fixed cell, 7 runs (spin-polarised, cell with vacuum): from 2.1 min (36 atoms, 16 k-points, 6 steps) to 14 min (108 atoms, 28 k-points, 5 steps) on 16 vCPUs (AMD EPYC), summing to 39 min.", "r²SCAN+U single point with band energies, 3 runs (spin-polarised): from 26 s (18 atoms, 64 k-points, bands at 1 k-point) to 16 min (108 atoms, 50 k-points, bands at 22 k-points, cell with vacuum) on 16 vCPUs (AMD EPYC), summing to 25 min.", "r²SCAN+U single point with band energies (18 atoms, 24 k-points, bands at 1 k-point, spin-polarised): 33 s on 4 vCPUs (AMD EPYC).", "HSE06 single point with band energies (18 atoms, 24 k-points, bands at 2 k-points, spin-polarised): 64 s on 16 vCPUs (AMD EPYC).", "HSE06 single point, 2 runs (spin-polarised, cell with vacuum): 5.1 min (36 atoms, 16 k-points) and 25 min (72 atoms, 8 k-points) on 16 vCPUs (AMD EPYC).", "Together these used 69 vCPU-hours.", "These runs were for 8 cuts of its faces together."]}}